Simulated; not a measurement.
{"formula": "Rb2NaMoOF5", "space_group": "Fmm2", "property": "relaxed structure and formation energy", "method": {"name": "r²SCAN+U (U = 2.7 eV on Mo)", "program": "our DFT code", "known_error": "On oxides and halides with a U in our tests, it missed measured formation enthalpies by 0.03 eV per atom and volumes by 1% on average. Its competing phases and elements may have used any of our builds. Put on one zero, their energies agreed within 0.13 meV per atom in nine of ten, but about one magnetic run in fifty ended in another state."}, "notes": ["A learned potential took the relaxation's first steps, and DFT finished it. No distortion of lower symmetry was looked for, except any that an order of spins or orbitals brings, so the crystal may be unstable against one.", "The hull is built from a list of measured and predicted phases of these elements, in the same method. Most of those were relaxed by a learned potential and then loosely by DFT, which in a few left the potential's cell as it was.", "The energies of the metals with a U, and of O₂, F₂ and Cl₂, each have a shift that is fitted to measured formation enthalpies.", "In our tests on fluorides of Cr and Co, the method favoured the metal's higher valence by about 0.2 eV per metal atom, which bears on the energy above the hull.", "A label such as F1 counts that element's sites, in the structure's order.", "The formation energy is relative to bcc Rb, bcc Na, Mo's fitted energy, O₂'s fitted energy and F₂'s fitted energy.", "Our list of phases has no other structure of this formula, so none was compared.", "In r²SCAN+U, our DFT code puts Mo₂O₃, of which our lists have no measured sample, 0.2 eV per Mo below a mixture of Mo and MoO₂, with the metal at its fitted energy. VASP, whose U acts on other orbitals, puts it 0.1 eV above. So the energy of a reaction in which trivalent Mo changes its valence is unsure by a few tenths of an eV per Mo, which can bear on the energy above the hull. The U also works against Mo–Mo bonds, and removes the pairs of MoO₂'s measured structure.", "Its gap is called direct or indirect in the zone of the magnetic cell, which is twice as large as the crystal's primitive cell and folds its bands.", "The gap in r²SCAN+U may be too narrow, but a U on Mo or W can also open a gap in a crystal that is really a metal.", "r²SCAN+U can choose the wrong magnetic order, or give one to a crystal that really has none.", "With a U, an order of the d orbitals can distort a crystal far more than it really does."], "caution": "Some of these results are doubtful; see the notes after them.", "structure": {"cell": {"a": 8.512, "b": 8.693, "c": 8.565}, "sites": [["Rb", "8b", 0.25, 0.25, 0], ["Na", "4a", 0, 0, 0.2439], ["Mo", "4a", 0, 0, 0.7618], ["O", "4a", 0, 0, 0.9721], ["F", "4a", 0, 0, 0.5131], ["F", "8c", 0, 0.2375, 0.7522], ["F", "8d", 0.234, 0, 0.7357]], "relaxed_in": "r²SCAN+U (U = 2.7 eV on Mo)", "before_relaxation": {"source": "a calculated one from the Open Quantum Materials Database", "space_group": "I4mm", "cell": {"a": 5.995, "c": 8.377}, "sites": [["Rb", "4b", 0, 0.5, 0], ["Na", "2a", 0, 0, 0.2465], ["Mo", "2a", 0, 0, 0.7611], ["O", "2a", 0, 0, 0.977], ["F", "2a", 0, 0, 0.5092], ["F", "8c", 0.2395, 0.2395, 0.7438]]}}, "values": {"formation_energy_eV_per_atom": -2.835, "energy_above_hull_meV_per_atom": 48, "band_gap_eV": 1.57, "gap_is_direct": true, "least_direct_gap_eV": 1.57, "density_g_per_cm3": 4.2, "volume_Å3_per_atom": 15.84, "magnetic_order": "antiferromagnetic", "kind_of_order_is_decided_in_this_method": false, "net_moment_μB_per_formula_unit": 0.0, "dimensions_of_bonding": 3, "is_polar": true, "nearest_neighbours_Å": {"Mo–O": 1.8, "Mo–F": 2.0, "Na–F": 2.27, "Rb–F": 2.97}, "neighbours": {"Rb": "10 F at 2.97 to 3.14 Å and 2 O at 3.05 Å [RbF₁₀O₂ cuboctahedron]", "Na": "5 F (2 at 2.27, 2 at 2.28 and 1 at 2.31 Å) and 1 O at 2.33 Å [NaF₅O octahedron]", "Mo": "1 O at 1.80 Å and 5 F (2 at 2.00, 2 at 2.07 and 1 at 2.13 Å) [MoOF₅ octahedron, uneven bonds, angles 84 to 96°]", "O": "1 Mo at 1.80 Å, 1 Na at 2.33 Å and 4 Rb at 3.05 Å", "F1, F2 and F3": "1 Mo at 2.00 to 2.13 Å, 1 Na at 2.27 to 2.31 Å and 4 Rb at 2.97 to 3.14 Å"}, "shortest_distances_of_other_pairs_Å": {"Rb–Mo": 3.66, "Rb–Na": 3.69}, "lowest_mixture_of_other_formulas": [{"formula": "Rb2NaMoF6", "space_group": "Fm-3m", "share_of_atoms": 0.667, "formation_energy_eV_per_atom": -3.028, "structure_is_from": "the Materials Project"}, {"formula": "Rb3Mo2O6F3", "space_group": "P6_3/mmc", "share_of_atoms": 0.156, "formation_energy_eV_per_atom": -2.433, "structure_is_by_analogy": true}, {"formula": "Rb3MoO3F3", "space_group": "R3", "share_of_atoms": 0.111, "formation_energy_eV_per_atom": -2.595, "structure_is_from": "Alexandria"}, {"formula": "NaF", "space_group": "Fm-3m", "share_of_atoms": 0.067, "formation_energy_eV_per_atom": -2.962, "structure_is_from": "the Materials Project"}], "energy_above_that_mixture_meV_per_atom": 48}, "notes_on_the_results": {"notes": ["The lowest orders that were compared lie within 1 meV per magnetic atom of each other, so in this method the crystal would order only below about 10 K, if at all, unless other pairs of spins couple more strongly.", "The crystal's relaxation began in space group I4mm with 10 atoms in the primitive cell, and didn't keep that symmetry.", "Through its 1 O and 5 F, Na shares corners with 6 Mo. Through its 1 O and 5 F, Mo shares corners with 6 Na. That count leaves out Rb.", "The magnetic order is undecided, since the lowest states are too close to rank with confidence.", "The gap depends on the order: in r²SCAN+U and on the same k-points, another state, with a net moment of 2.0 μB per formula unit, has a gap that is 0.14 eV narrower.", "Occupations of the d shells' natural orbitals, out of 1 for each spin, with U = 2.7 eV on Mo: Mo, majority 0.99, 0.98, 0.35, 0.34, 0.24 and minority 0.32, 0.25, 0.23, 0.21, 0.11.", "The electrons with a U may settle in several states, and this is the lowest that a search found in this cell. The orbitals with a U have less symmetry than the starting structure, and the atoms were free to follow."]}, "run_times": {"relaxation_and_ground_state": ["The learned potential PET-MAD, first guess at the structure, which DFT may not use (10 atoms): 10 s on 4 vCPUs (Intel Xeon).", "Our DFT code, r²SCAN+U single point (10 atoms, 75 k-points, spin-polarised): 35 s on 4 vCPUs (Intel Xeon).", "Our DFT code, r²SCAN+U search for the lowest filling of the orbitals, 3 runs (spin-polarised, light settings): from 27 s (20 atoms, 8 k-points) to 1.9 min (10 atoms, 16 k-points) on 4 vCPUs (Intel Xeon), summing to 3.1 min.", "Our DFT code, r²SCAN+U single point, 15 runs: from 13 s (10 atoms, 4×4×4 k-mesh, light settings) to 29 s (20 atoms, 32 k-points, spin-polarised, light settings) on 4 vCPUs (Intel Xeon), summing to 5.5 min.", "Our DFT code, r²SCAN+U single point, 2 runs (20 atoms, spin-polarised): 14 s (32 k-points, light settings) and 24 s (108 k-points) on 16 vCPUs (Intel Xeon).", "Our DFT code, r²SCAN+U relaxation, 4 runs (10 atoms): from 33 s (4×4×4 k-mesh, 8 steps) to 43 s (4×4×4 k-mesh, spin-polarised, 5 steps) on 4 vCPUs (Intel Xeon), summing to 2.6 min.", "Our DFT code, r²SCAN+U relaxation (10 atoms, 6×6×6 k-mesh, spin-polarised, 2 steps): 17 s on 16 vCPUs (Intel Xeon).", "Our DFT code, r²SCAN+U single point with band energies, 2 runs (20 atoms, 108 k-points, spin-polarised): 37 s (bands at 4 k-points) and 53 s (bands at 58 k-points) on 16 vCPUs (Intel Xeon).", "Together these used 86 vCPU-minutes."]}}